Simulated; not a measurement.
{"formula": "CeRh2Si", "space_group": "Cmcm", "property": "relaxed structure and formation energy", "method": {"name": "r²SCAN", "program": "dft", "known_error": "On alloys and other crystals with few anions or none in our tests, it missed measured formation enthalpies by 0.05 eV per atom and volumes by 1.5% on average."}, "notes": ["A learned potential took the relaxation's first steps, and DFT finished it. No distortion of lower symmetry was looked for, except any that an order of spins or orbitals brings, so the crystal may be unstable against one.", "The hull is built from a list of measured and predicted phases of these elements, in the same method. Most of those were relaxed by a learned potential and then loosely by DFT, which in a few left the potential's cell as it was.", "In our tests the cohesive energies of 22 transition metals missed by 0.4 eV per atom on average, and a compound carries its elements' errors in proportion.", "The states at the Fermi level are averaged over about 0.1 eV.", "A label such as Rh1 counts that element's sites, in the structure's order.", "The formation energy is relative to fcc Ce, fcc Rh and diamond Si.", "r²SCAN leaves the 4f electron of trivalent Ce at the Fermi level, which can make an insulator a metal. A partly filled 4f shell has several states in r²SCAN, and a calculation can end in one that is up to 0.1 eV per atom above the lowest.", "r²SCAN can give a metal moments that are too large, or that the real one lacks, and can choose the wrong order.", "The moment on Ce is the spin alone, without the orbital moment, which opposes the spin and is usually larger."], "values": {"formation_energy_eV_per_atom": -1.063, "energy_above_hull_meV_per_atom": 0, "cohesive_energy_eV_per_atom": 5.94, "band_gap_eV": 0.0, "states_at_fermi_level_per_eV_per_atom": 0.98, "unenhanced_sommerfeld_coefficient_mJ_per_K2_per_mol_of_atoms": 2.31, "density_g_per_cm3": 8.51, "volume_Å3_per_atom": 18.24, "magnetic_order": "ferromagnetic", "kind_of_order_is_decided_in_this_method": true, "net_moment_μB_per_formula_unit": 0.81, "dimensions_of_bonding": 3, "is_polar": false, "nearest_neighbours_Å": {"Rh–Si": 2.36, "Ce–Rh": 2.98}, "neighbours": {"Ce": "10 Rh (4 at 2.98, 2 at 3.33 and 4 at 3.40 Å) and 4 Si at 3.20 Å", "Rh1": "1 Si at 2.36 Å, 2 Rh at 2.69 Å and 6 Ce (4 at 2.98 and 2 at 3.33 Å)", "Rh2": "4 Si (2 at 2.37 and 2 at 2.38 Å), 4 Rh at 2.84 Å and 4 Ce at 3.40 Å", "Si": "5 Rh (1 at 2.36, 2 at 2.37 and 2 at 2.38 Å) and 4 Ce at 3.20 Å"}, "shortest_distances_of_other_pairs_Å": {"Si–Si": 3.81}, "lowest_mixture_of_other_formulas": [{"formula": "CeRh3Si2", "space_group": "Imma", "share_of_atoms": 0.5, "formation_energy_eV_per_atom": -1.102, "structure_is_from": "the Materials Project"}, {"formula": "Ce2Rh3Si", "space_group": "R-3m", "share_of_atoms": 0.5, "formation_energy_eV_per_atom": -0.973, "structure_is_by_analogy": true}], "energy_above_that_mixture_meV_per_atom": -26}, "measured": ["Measured at an unlisted temperature: a = 4.041 Å, b = 17.730 Å and c = 4.067 Å (Journal of Alloys and Compounds 367, 146, 2004; COD 1533784). The relaxed volume is 0.1% larger. In the measured cell, the relaxed fractional coordinates put every atom within 0.05 Å of its measured place.", "Measured: volume 18.22 Å³/atom (diffraction)."], "structure": {"cell": {"a": 4.009, "b": 18.05, "c": 4.033}, "sites": [["Ce", "4c", 0, 0.0983, 0.25], ["Rh", "4c", 0, 0.4509, 0.25], ["Rh", "4c", 0, 0.7502, 0.25], ["Si", "4c", 0, 0.3202, 0.25]], "relaxed_in": "r²SCAN", "before_relaxation": {"source": "a measured one from the Crystallography Open Database", "space_group": "Cmcm", "cell": {"a": 4.041, "b": 17.73, "c": 4.067}, "sites": [["Ce", "4c", 0, 0.099, 0.25], ["Rh", "4c", 0, 0.4534, 0.25], ["Rh", "4c", 0, 0.7502, 0.25], ["Si", "4c", 0, 0.3203, 0.25]]}}, "notes_on_the_results": {"notes": ["Another structure of this formula, one built by analogy with a form of CeIr₂Si, in space group I4_1/amd, lies 1 meV per atom below the crystal, which counts as a tie, and has nearly the same volume.", "The relaxed crystal is itself among the listed phases, one from the Materials Project, and the Materials Project or the COD lists a sample in its space group."]}, "run_times": {"relaxation_and_ground_state": ["r²SCAN single point, 5 runs (8 atoms): from 44 s (360 k-points, light settings) to 4.5 min (360 k-points, spin-polarised, light settings) on 4 vCPUs (AMD EPYC), summing to 8.3 min.", "r²SCAN single point, 10 runs (spin-polarised): from 35 s (8 atoms, 480 k-points, light settings) to 5.4 min (32 atoms, 120 k-points, light settings) on 16 vCPUs, summing to 17 min.", "r²SCAN relaxation (8 atoms, 240 k-points, spin-polarised, 8 steps): 87 s on 16 vCPUs (AMD EPYC).", "r²SCAN single point with band energies (8 atoms, 576 k-points, bands at 270 k-points, spin-polarised): 86 s on 16 vCPUs (AMD EPYC).", "Together these used 5.9 vCPU-hours."]}}